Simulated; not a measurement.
{"formula": "Na3AlF6", "space_group": "P2_1/c", "property": "relaxed structure and ground state", "method": {"name": "r²SCAN", "program": "VASP 6.6.1", "in_general": "The crystal is relaxed with density functional theory in VASP, a plane-wave PAW code, using r²SCAN, a meta-GGA functional, with spin. DFT starts from a learned potential's guess (PET-MAD or PET-OMat) where that lies near the starting structure, and from the starting structure too where the guess goes far. A few collinear magnetic orders are tried wherever a moment survives, and the relaxation keeps the starting symmetry unless such an order lowers it. All this is at 0 K, for perfectly ordered crystals, without zero-point energy, spin–orbit coupling, a Hubbard U or long-range dispersion forces. VASP gives the energies, forces and stresses, and our own optimiser moves the atoms and the cell, with the stress corrected for the finite cutoff."}, "structure": {"cell": {"a": 5.342, "b": 5.575, "c": 9.336, "beta": 124.56}, "sites": [["Na", "2a", 0, 0, 0], ["Na", "4e", 0.2282, 0.0589, 0.7469], ["Al", "2d", 0.5, 0, 0.5], ["F", "4e", 0.1761, 0.1754, 0.4508], ["F", "4e", 0.2679, 0.7305, 0.433], ["F", "4e", 0.3902, 0.0477, 0.2795]], "relaxed_in": "r²SCAN", "starting_structure": "a measured one from the Crystallography Open Database", "before_relaxation": {"space_group": "P2_1/c", "cell": {"a": 5.405, "b": 5.593, "c": 9.448, "beta": 124.71}, "sites": [["Na", "2a", 0, 0, 0], ["Na", "4e", 0.2344, 0.052, 0.7482], ["Al", "2d", 0.5, 0, 0.5], ["F", "4e", 0.1785, 0.1765, 0.453], ["F", "4e", 0.2715, 0.7285, 0.4362], ["F", "4e", 0.3848, 0.0436, 0.2818]]}}, "values": {"volume_Å3_per_atom": 11.45, "density_g_per_cm3": 3.05, "formation_energy_eV_per_atom": -3.425, "cohesive_energy_eV_per_atom": 4.61, "band_gap_eV": 8.05, "least_direct_gap_eV": 8.12, "magnetic_order": "none"}, "measured": ["Measured at an unlisted temperature: a = 5.405 Å, b = 5.593 Å, c = 9.448 Å and β = 124.71° (Ross et al., Journal of Solid State Chemistry, 2003; COD 9012281). The relaxed volume is 2.5% smaller. In the measured cell, the relaxed fractional coordinates put every atom within 0.06 Å of its measured place."], "notes_on_the_results": {"notes": ["Relaxed Na₃AlF₆: space group P2_1/c, 20 atoms in the primitive cell, 11.45 Å³ per atom, 3.05 g/cm³", "Neighbours: Na1 has 6 F (2 at 2.20, 2 at 2.25 and 2 at 2.26 Å) [NaF₆ octahedron, angles 85 to 95°]. Na2 has 8 F at 2.27 to 2.82 Å [1 more F at 3.23 Å]. Al has 6 F (4 at 1.81 and 2 at 1.82 Å) [AlF₆ octahedron]. F1 has 1 Al at 1.81 Å and 4 Na at 2.20 to 2.70 Å. F2 has 1 Al at 1.82 Å and 4 Na (3 at 2.26 to 2.48 and 1 at 2.82 Å). F3 has 1 Al at 1.81 Å and 3 Na (1 at 2.25, 1 at 2.27 and 1 at 2.31 Å). The shortest Na–Na distance is 3.11 Å and Na–Al 3.14 Å.", "Formation energy: −3.425 eV per atom, from bcc Na (space group Im-3m), fcc Al (space group Fm-3m) and F₂ molecules.", "Cohesive energy: 4.61 eV per atom, from free atoms. The elements' own are Na 1.08, Al 3.60, F 0.84.", "Magnetism: no moments survive from a start with parallel spins.", "Band gap (r²SCAN): 8.05 eV, indirect, from the zone-boundary point k = (0.5, 0, 0) to Γ. The least direct gap is 8.12 eV, at Γ. Here k is in the reciprocal axes of the conventional cell."]}, "run_times": {"this_calculation": ["VASP, r²SCAN single point (20 atoms, 24 k-points, spin-polarised, light settings): 3.4 min on 4 vCPUs (AMD EPYC).", "VASP, r²SCAN single point (20 atoms, 96 k-points): 2.6 min on 16 vCPUs (Intel Xeon).", "The learned potential PET-OMat, finite-difference Hessian to precondition DFT's relaxation (20 atoms): 11 s on 4 vCPUs (AMD EPYC).", "VASP, r²SCAN relaxation (20 atoms, 24 k-points, 3 steps): 2.6 min on 16 vCPUs (Intel Xeon).", "VASP, r²SCAN single point with band energies (20 atoms, 36 k-points, bands at 117 k-points): 3.9 min on 16 vCPUs (AMD EPYC).", "Together these used 2.7 vCPU-hours."]}}